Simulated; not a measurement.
{"material": "amorphous SiO₂/largely crystalline HfO₂ with an oxide layer of 75% Al and 25% Nb", "family": "dipole layers between amorphous silica and largely crystalline hafnia", "design": {"dopant": "Nb", "codopant": "Al", "share": 75}, "added_cations_1e14_per_cm2": {"Al": 5.44, "Nb": 1.81}, "method": "Learned potentials made this structure. NEP89 quenched the two films, and PET-MAD relaxed them, and then, with every mass set to 25 u, melted the middle of the stack at 5000 K, held it at 3200 K for 4.5 ps, cooled it to 1400 K in 9 ps and then to 100 K, and relaxed it. r²SCAN at 500 eV (PAW, Γ point, dipole correction) then relaxed it for up to 12 steps, towards 0.12 eV/Å. Atoms tagged 0 stayed where the potentials put them, and those tagged 2 moved as one body. The undoped stacks' and crystalline oxides' values were calculated beforehand in the DFT code, with the same PAW files. A threshold shift is the vacuum step of a blank, which is the same stack with a layer of HfO₂, less this stack's.", "check_against_measurements": "This method missed its check: for six elements, differences between mean shifts were 0.32 V off, where 0.25 was allowed and predicting no change gives 0.44. That supports a large change's direction, and not its size. The other quantities are unchecked. Measured with Al alone, in other stacks: +40 mV for each 10¹⁴/cm² (Suarez-Segovia et al., IEEE Electron Device Letters), and +0.12 V for 0.56 nm of its oxide (Zheng et al., IEEE Transactions on Electron Devices, 2022). No measured shift was compared for Nb.", "limits": "There is no silicon channel, gate metal or fixed charge, and the layer was put at the interface by hand. The potentials have no explicit long-range electrostatics. PET-MAD's energies favour large dipoles more than r²SCAN's do, so it probably exaggerates differences between layers. The slab's free faces can set its gap. The melt's height is fixed by an assumed volume for each oxide, which the added thickness mostly repeats.", "note": "This is one small glass. Its step scatters from glass to glass by 0.6 to 1.2 V, depending on the layer, so only the mean of many is a prediction. A state's shares are as the DFT code divides it among the atoms, and another division would give other shares.", "zero_of_the_shifts": "The blank only adds HfO₂ to HfO₂, which should shift nothing, yet its vacuum step lies 0.26 ± 0.05 V from that of the stack with no layer, for an unknown cause. So the zero of these shifts is unsure by about that much, and those from the blank were mostly more negative than the measured ones.", "threshold_shift_of_all_cells_V": {"mean": 0.291, "standard_error": 0.074, "cells": 128, "mean_from_the_stack_with_no_layer": 0.556}, "r2SCAN": {"vacuum_step_hafnia_less_silica_eV": -1.727, "slab_gap_eV": 3.937, "highest_filled_state_shares": {"O": 0.94, "Si": 0.0, "Hf": 0.05, "Al": 0.0, "Nb": 0.0}, "lowest_empty_state_shares": {"O": 0.3, "Si": 0.01, "Hf": 0.03, "Al": 0.0, "Nb": 0.66}, "threshold_shift_V": -0.168, "largest_force_left_eV_per_angstrom": 0.027, "dopants": {"Al": {"effective_coordination_number": 4.48, "oxygen_bond_angstrom": 1.818, "share_of_its_oxygens_on_Si": 0.2, "share_of_its_oxygens_on_Hf": 0.8}, "Nb": {"effective_coordination_number": 4.99, "oxygen_bond_angstrom": 1.927, "share_of_its_oxygens_on_Si": 0.56, "share_of_its_oxygens_on_Hf": 0.22}}, "Si_O_Si_bridges": 42, "oxygens_on_one_Si": 12, "O_O_bonds": 0}, "structure_from_the_learned_potentials": {"cell_angstrom": [10.5, 10.5, 29.0], "elements": "O O O O Si Si O Si Si Si Si O O Si O O O O Si O O O Si O O O Si Si O Si Si Si Si O O O O Si O O O Si O Si O O O O Si O O O O O O Si Si O Si O O O O O Si O O O O Si O O Hf O O O O O O O O O O O O O O Hf O Hf O Hf O O Hf O O O O O Hf Hf O Hf O O O O O Hf O Hf Hf Hf O Hf O Hf O Hf O O O O O O Hf Hf Hf O Hf O O O Hf Hf Hf O O O O Hf Hf O O Al O O Nb O O O O O O O O Al Nb O Al Al Al O O Al", "tags": "1110011010111111010010010010010001010111011110111000001101001110101001011121111211222112221122121211212122222221122212121212111222121121211211121111111111111111111111", "positions_angstrom": [[1.618, 3.768, 11.144], [8.219, 4.582, 15.196], [0.356, 2.56, 19.693], [1.158, 9.436, 7.395], [10.282, 9.322, 8.202], [9.57, 1.62, 13.162], [3.712, 10.036, 12.968], [3.871, 9.848, 6.71], [1.548, 3.138, 12.663], [7.702, 5.45, 6.661], [4.022, 0.15, 9.574], [3.615, 7.341, 10.477], [1.052, 6.373, 10.556], [6.717, 5.094, 15.362], [7.872, 10.152, 10.785], [1.843, 7.727, 15.261], [6.388, 6.367, 6.462], [1.57, 9.274, 12.038], [8.786, 3.986, 9.054], [4.925, 8.612, 6.54], [10.264, 4.471, 9.381], [4.45, 1.598, 9.031], [5.206, 7.167, 7.223], [10.014, 0.637, 11.916], [5.641, 7.363, 8.788], [8.546, 9.056, 5.622], [6.803, 5.808, 12.561], [4.771, 2.083, 7.518], [7.656, 3.997, 5.927], [1.184, 4.845, 10.006], [1.164, 9.407, 5.784], [3.706, 4.853, 8.118], [9.131, 0.048, 6.025], [4.715, 5.071, 9.424], [3.899, 6.18, 7.182], [8.095, 3.45, 10.387], [9.299, 10.493, 7.654], [7.254, 2.918, 11.659], [8.113, 2.213, 12.816], [5.06, 8.646, 14.782], [9.624, 7.906, 7.741], [9.418, 9.815, 11.175], [0.583, 6.704, 13.036], [6.425, 0.127, 11.332], [5.274, 9.988, 10.367], [0.422, 7.996, 5.376], [2.8, 0.401, 10.572], [5.995, 6.571, 11.362], [5.016, 6.569, 10.062], [3.931, 3.467, 7.286], [6.352, 2.299, 7.386], [4.395, 0.877, 6.475], [0.125, 0.099, 5.318], [2.744, 9.601, 5.525], [9.42, 8.559, 12.18], [2.494, 0.146, 12.129], [9.46, 7.758, 6.106], [8.358, 6.288, 12.659], [7.792, 2.586, 6.732], [8.871, 6.288, 5.885], [6.568, 4.233, 12.27], [6.229, 1.746, 11.209], [6.492, 6.224, 16.589], [8.246, 1.367, 5.742], [5.006, 10.033, 13.928], [8.867, 2.793, 7.943], [2.119, 1.597, 12.738], [2.251, 5.004, 8.817], [7.91, 5.144, 8.267], [9.531, 7.306, 13.201], [3.472, 9.816, 8.298], [10.282, 9.463, 9.819], [1.781, 2.42, 18.085], [3.124, 6.765, 12.974], [1.46, 9.515, 23.679], [5.82, 6.36, 19.437], [0.529, 0.8, 18.082], [9.01, 4.972, 17.867], [6.626, 4.279, 18.408], [6.703, 6.017, 23.682], [3.102, 9.525, 19.901], [3.243, 6.155, 20.034], [1.775, 7.765, 21.862], [9.518, 9.52, 23.629], [9.514, 6.024, 23.637], [3.103, 0.446, 17.692], [9.583, 0.886, 14.567], [5.555, 0.767, 23.25], [4.305, 4.274, 21.669], [8.147, 6.02, 22.16], [5.756, 9.672, 19.847], [4.572, 8.004, 19.533], [4.305, 0.767, 21.664], [7.03, 4.269, 21.866], [9.799, 4.028, 16.269], [7.03, 0.768, 21.866], [9.452, 7.709, 14.763], [4.261, 6.027, 23.627], [8.435, 5.94, 20.058], [8.387, 2.504, 19.915], [5.559, 4.269, 23.254], [4.476, 0.842, 19.521], [7.029, 7.769, 21.868], [4.977, 4.455, 19.625], [1.778, 0.767, 21.862], [9.557, 0.769, 21.676], [9.517, 2.518, 23.631], [6.704, 9.519, 23.682], [1.775, 4.271, 21.856], [2.893, 9.516, 22.146], [4.262, 9.52, 23.619], [9.619, 0.736, 19.586], [1.634, 9.496, 18.1], [0.312, 0.767, 23.257], [9.556, 4.271, 21.677], [5.554, 7.768, 23.254], [0.589, 5.402, 15.518], [0.313, 4.268, 23.258], [1.038, 4.344, 18.013], [0.31, 7.766, 23.26], [3.596, 5.784, 15.697], [1.459, 6.014, 23.68], [0.608, 7.581, 17.71], [1.46, 2.521, 23.673], [8.012, 0.34, 18.305], [3.046, 2.347, 19.784], [7.178, 2.313, 18.228], [2.895, 6.018, 22.149], [8.145, 9.519, 22.158], [4.262, 2.519, 23.618], [9.942, 4.358, 19.604], [6.704, 2.518, 23.678], [4.853, 0.713, 14.989], [0.68, 2.472, 16.234], [8.147, 2.518, 22.156], [9.686, 7.696, 19.561], [2.894, 2.52, 22.144], [5.53, 1.237, 17.696], [8.434, 9.39, 20.133], [9.557, 7.766, 21.676], [0.554, 6.086, 19.824], [2.051, 6.068, 18.417], [4.876, 7.486, 16.293], [4.304, 7.767, 21.666], [8.116, 7.733, 18.277], [0.228, 8.094, 15.886], [5.708, 8.562, 17.722], [3.322, 2.693, 16.544], [2.105, 7.48, 11.658], [2.262, 4.2, 13.644], [5.65, 2.488, 19.857], [6.2, 5.988, 14.074], [0.355, 9.774, 16.37], [6.252, 10.15, 12.882], [3.766, 4.729, 18.044], [8.787, 2.276, 16.923], [0.372, 9.405, 19.631], [7.179, 9.284, 18.723], [2.005, 6.008, 14.47], [3.278, 7.736, 17.825], [4.122, 4.211, 16.36], [4.251, 1.209, 16.49], [7.392, 5.985, 18.402], [0.008, 2.964, 13.141], [5.695, 3.893, 15.717], [10.141, 1.005, 16.222]]}, "structure_after_r2SCAN": {"cell_angstrom": [10.5, 10.5, 29.0], "elements": "O O O O Si Si O Si Si Si Si O O Si O O O O Si O O O Si O O O Si Si O Si Si Si Si O O O O Si O O O Si O Si O O O O Si O O O O O O Si Si O Si O O O O O Si O O O O Si O O Hf O O O O O O O O O O O O O O Hf O Hf O Hf O O Hf O O O O O Hf Hf O Hf O O O O O Hf O Hf Hf Hf O Hf O Hf O Hf O O O O O O Hf Hf Hf O Hf O O O Hf Hf Hf O O O O Hf Hf O O Al O O Nb O O O O O O O O Al Nb O Al Al Al O O Al", "tags": "1110011010111111010010010010010001010111011110111000001101001110101001011121111211222112221122121211212122222221122212121212111222121121211211121111111111111111111111", "positions_angstrom": [[1.608, 3.766, 11.132], [8.151, 4.542, 15.127], [0.246, 2.538, 19.579], [1.158, 9.436, 7.395], [10.282, 9.322, 8.202], [9.512, 1.596, 13.123], [3.712, 9.998, 12.878], [3.871, 9.848, 6.71], [1.519, 3.101, 12.632], [7.702, 5.45, 6.661], [4.01, 0.151, 9.564], [3.598, 7.356, 10.447], [1.034, 6.375, 10.524], [6.648, 5.049, 15.307], [7.849, 10.1, 10.724], [1.811, 7.695, 15.199], [6.388, 6.367, 6.462], [1.527, 9.259, 12.041], [8.786, 3.986, 9.054], [4.925, 8.612, 6.54], [10.264, 4.464, 9.368], [4.45, 1.598, 9.031], [5.206, 7.167, 7.223], [9.955, 0.593, 11.902], [5.641, 7.363, 8.788], [8.546, 9.056, 5.622], [6.763, 5.766, 12.516], [4.771, 2.083, 7.518], [7.656, 3.997, 5.927], [1.178, 4.842, 9.992], [1.164, 9.407, 5.784], [3.706, 4.853, 8.118], [9.131, 0.048, 6.025], [4.71, 5.072, 9.424], [3.899, 6.18, 7.182], [8.107, 3.437, 10.385], [9.299, 10.493, 7.654], [7.221, 2.894, 11.618], [8.064, 2.21, 12.793], [5.026, 8.613, 14.693], [9.624, 7.906, 7.741], [9.386, 9.773, 11.143], [0.54, 6.65, 12.984], [6.416, 0.092, 11.285], [5.249, 9.959, 10.346], [0.422, 7.996, 5.376], [2.766, 0.38, 10.538], [5.971, 6.574, 11.346], [4.999, 6.574, 10.047], [3.931, 3.467, 7.286], [6.352, 2.299, 7.386], [4.395, 0.877, 6.475], [0.125, 0.099, 5.318], [2.744, 9.601, 5.525], [9.375, 8.494, 12.114], [2.466, 0.118, 12.09], [9.46, 7.758, 6.106], [8.327, 6.213, 12.62], [7.792, 2.586, 6.732], [8.871, 6.288, 5.885], [6.499, 4.201, 12.204], [6.226, 1.708, 11.154], [6.409, 6.18, 16.526], [8.246, 1.367, 5.742], [4.99, 10.006, 13.855], [8.867, 2.793, 7.943], [2.095, 1.566, 12.706], [2.251, 5.004, 8.817], [7.91, 5.144, 8.267], [9.49, 7.251, 13.139], [3.472, 9.816, 8.298], [10.292, 9.448, 9.816], [1.685, 2.404, 17.982], [3.086, 6.705, 12.918], [1.344, 9.494, 23.563], [5.715, 6.331, 19.336], [0.441, 0.77, 17.99], [8.922, 4.983, 17.764], [6.545, 4.25, 18.337], [6.586, 5.996, 23.566], [2.99, 9.494, 19.786], [3.13, 6.129, 19.923], [1.658, 7.744, 21.746], [9.402, 9.499, 23.514], [9.398, 6.003, 23.521], [3.016, 0.41, 17.583], [9.495, 0.878, 14.532], [5.439, 0.746, 23.135], [4.189, 4.254, 21.553], [8.031, 6.0, 22.044], [5.649, 9.647, 19.737], [4.473, 7.967, 19.423], [4.188, 0.747, 21.548], [6.914, 4.248, 21.75], [9.733, 4.011, 16.193], [6.913, 0.748, 21.75], [9.397, 7.676, 14.693], [4.144, 6.006, 23.511], [8.324, 5.916, 19.95], [8.272, 2.47, 19.816], [5.443, 4.248, 23.138], [4.375, 0.813, 19.412], [6.913, 7.748, 21.753], [4.879, 4.412, 19.526], [1.662, 0.746, 21.746], [9.441, 0.748, 21.56], [9.4, 2.498, 23.515], [6.587, 9.498, 23.566], [1.659, 4.25, 21.74], [2.776, 9.496, 22.03], [4.146, 9.499, 23.503], [9.51, 0.723, 19.47], [1.546, 9.472, 18.023], [0.196, 0.746, 23.141], [9.44, 4.25, 21.561], [5.438, 7.747, 23.139], [0.529, 5.397, 15.474], [0.197, 4.247, 23.142], [0.935, 4.318, 17.919], [0.194, 7.745, 23.144], [3.552, 5.741, 15.608], [1.343, 5.993, 23.564], [0.528, 7.571, 17.614], [1.343, 2.5, 23.557], [7.912, 0.309, 18.176], [2.952, 2.326, 19.681], [7.074, 2.288, 18.125], [2.779, 5.998, 22.033], [8.029, 9.498, 22.042], [4.146, 2.499, 23.502], [9.836, 4.343, 19.501], [6.587, 2.498, 23.562], [4.802, 0.688, 14.904], [0.617, 2.447, 16.14], [8.031, 2.498, 22.041], [9.58, 7.679, 19.452], [2.778, 2.499, 22.028], [5.427, 1.217, 17.6], [8.318, 9.373, 20.016], [9.441, 7.745, 21.56], [0.446, 6.07, 19.714], [1.948, 6.037, 18.311], [4.793, 7.454, 16.193], [4.188, 7.746, 21.55], [8.01, 7.708, 18.178], [0.185, 8.072, 15.792], [5.614, 8.534, 17.619], [3.239, 2.66, 16.439], [2.093, 7.475, 11.615], [2.225, 4.144, 13.64], [5.557, 2.448, 19.758], [6.141, 5.942, 14.02], [0.304, 9.753, 16.262], [6.259, 10.123, 12.84], [3.67, 4.676, 17.949], [8.747, 2.273, 16.9], [0.257, 9.386, 19.53], [7.072, 9.261, 18.603], [1.943, 5.97, 14.401], [3.206, 7.681, 17.718], [4.052, 4.168, 16.27], [4.161, 1.178, 16.389], [7.294, 5.958, 18.306], [-0.028, 2.923, 13.081], [5.641, 3.837, 15.668], [10.082, 0.978, 16.165]]}, "run_times": ["melt and quench of 2 cells with the learned potential PET-MAD, 64 runs (166 atoms): 2,433 to 7,485 s each on 4 vCPUs (AMD EPYC, Intel Xeon).", "r²SCAN relaxation, 128 runs (166 atoms): 93 to 1,123 s each on 16 vCPUs (AMD EPYC, Intel Xeon).", "HSE06 single point, 4 runs (166 atoms): 483 to 681 s each on 16 vCPUs (AMD EPYC)."]}